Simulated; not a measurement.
{"formula": "TaNbVO6", "space_group": "P-31c", "property": "band gap and magnetic moments under pressure", "method": {"name": "r²SCAN+U (U = 1 eV on V), from cells of slightly less and more volume with the shape and atoms relaxed, at 0 K", "program": "dft", "known_error": "In our tests of r²SCAN on nine mostly stiff crystals without moments, the gap's dE/d ln V was on average 1.0 eV from the measured one and its dE/dP 7 meV per GPa, though a soft crystal's error per GPa can be many times that, and those tests say nothing of a magnet's slopes."}, "notes": ["The slopes leave out spin–orbit coupling, which can change them.", "The remaining notes are on the crystal's structure and ground state.", "In our tests on oxides, the gap in r²SCAN with a U missed measured ones by 0.5 eV on average, and was about as often too wide as too narrow.", "r²SCAN+U can choose the wrong magnetic order, or give one to a crystal that really has none."], "structure": {"cell": {"a": 5.063, "c": 9.055}, "sites": [["Ta", "2c", "1/3", "2/3", 0.25], ["Nb", "2b", 0, 0, 0], ["V", "2d", "2/3", "1/3", 0.25], ["O", "12i", 0.0162, 0.3318, 0.1265]], "relaxed_in": "r²SCAN+U (U = 1 eV on V)", "starting_structure": "a calculated one from the Alexandria database"}, "values": {"gap_slope_with_pressure_meV_per_GPa": -4.6, "gap_slope_with_log_volume_eV": 1.01, "least_direct_gap_slope_with_log_volume_eV": 1.29, "log_moment_slope_with_log_volume": 0.37, "hydrostatic_bulk_modulus_GPa": 220}, "ground_state": {"method": "r²SCAN+U", "program": "dft", "energy_above_hull_meV_per_atom": 39, "band_gap_eV": 0.84, "band_gap_with_spin_orbit_eV": 0.81, "magnetic_order": "antiferromagnetic"}, "notes_on_the_results": {"notes": ["With 2% less and more volume (steps of 0.02 in ln V), and the shape and atoms relaxed, in the same magnetic order, the pressure changes by +4.59 and −4.22 GPa, which is a bulk modulus of 220 GPa. Each 1% of volume changes a by 0.32% and c by 0.35%.", "The r²SCAN+U gap changes by −19 meV when squeezed and by +22 meV when stretched, so dE/d ln V is 1.01 eV and dE/dP is −4.6 meV per GPa.", "The least direct gap changes by −24 meV when squeezed and by +27 meV when stretched, so its dE/d ln V is 1.29 eV and its dE/dP is −5.9 meV per GPa.", "The integral of the spin density's size, which is 0.32 μB per atom, changes by −0.76% when squeezed and by +0.74% when stretched, so d ln m/d ln V is 0.37."]}, "run_times": {"this_property": ["r²SCAN+U relaxation in a fixed cell, 7 runs (36 atoms, 90 k-points, spin-polarised): from 47 s (1 step) to 2.2 min (6 steps) on 16 vCPUs (AMD EPYC), summing to 9.7 min.", "r²SCAN+U single point with band energies, 3 runs (36 atoms, 90 k-points, bands at 60 k-points, spin-polarised): 47 to 56 s each on 16 vCPUs (AMD EPYC), summing to 2.6 min.", "Together these used 3.3 vCPU-hours."]}}